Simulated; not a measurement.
{"formula": "SrInP", "space_group": "Pnma", "property": "optical response and colour of a metal", "method": {"name": "r²SCAN+rVV10", "program": "dft", "known_error": "In our tests on 21 metals, its reflectance near 633 nm missed the measured one by 4 percentage points in the median, but by 19 to 28 in copper, TiN and AuAl₂, and in an earlier test by 38 in VN."}, "notes": ["The spectrum is that of independent particles, without local fields or spin–orbit coupling. The free electrons' damping isn't calculated, but taken as 0.1 eV. The transitions between bands are smeared by 0.1 eV, and their lifetimes, which would smooth peaks and dips, are left out.", "A reflectance is a flat surface's at normal incidence, and the colour is that of its mirror reflection in daylight. They and ε are means over polarisations. The film is free-standing and has that mean ε, and the sunlight is AM1.5G. The sphere is far smaller than the wavelength, and a value for a range is a mean over photon energy."], "caution": "Some of these results are doubtful; see the notes after them.", "structure": {"cell": {"a": 7.426, "b": 4.793, "c": 9.206}, "sites": [["Sr", "4c", 0.1308, 0.25, 0.1613], ["In", "4c", 0.4887, 0.25, 0.9203], ["P", "4c", 0.1492, 0.25, 0.8276]], "relaxed_in": "r²SCAN+rVV10", "starting_structure": "a guess, made by putting other elements into a known structure and scaling its cell"}, "values": {"unscreened_plasma_energy_of_free_electrons_eV": null, "polarisation_of_plasmon_and_onset": "none, as they are those of the mean ε", "lowest_plasmon_eV": null, "interband_onset_eV": null, "reflectance_percent": {"450 nm": 41, "550 nm": 41, "633 nm": 37, "650 nm": 36}, "permittivity_at_633_nm": {"ε1": 16, "ε2": 6.1}, "interband_ε2": {"0.5 eV": 12, "0.75 eV": 8.2, "1 eV": 5.4, "1.25 eV": 4.2, "1.5 eV": 3.6, "2 eV": 6.8, "3 eV": 14, "5 eV": 7.8}, "colour_CIELAB": {"L*": 70, "a*": -4, "b*": -1, "C*": 4}, "sunlight_absorbed_by_an_opaque_piece_percent": 63, "daylight_through_a_10_nm_film_percent": 31, "width_of_hyperbolic_range_eV": 0.0, "absorption_of_a_small_sphere_in_water_um2_per_um3": {"400 to 700 nm": 8.7, "700 to 1350 nm": 4.1}, "mean_interband_ε2_from_800_to_2500_nm": 6.3}, "ground_state": {"method": "r²SCAN+rVV10", "program": "dft", "energy_above_hull_meV_per_atom": 20, "magnetic_order": "none"}, "notes_on_the_results": {"notes": ["In this method it is a semimetal, whose few free carriers depend on how the Fermi level is smeared. Their plasma energy comes out about 1.2 eV (0.9 along a, 1.6 along b and 0.9 along c), which is too rough to count as a value, and the plasmon gets none either.", "Up to 8 eV, the mean ε₂ of the transitions between bands has a local peak of 16 at 2.4 eV. It is already over 1 at 0.3 eV, the lowest energy that is looked at, so no onset is given.", "At 633 nm, by axis, ε is 23 + 8.4i along a, 5.8 + 5.0i along b and 19 + 4.9i along c. Depending on the polarisation, it reflects 45% along a, 25% along b and 40% along c, a contrast of 20 points.", "The absorption of a small sphere of it in water has no strong, clear peak between 0.5 and 5 eV, but rises to 65 μm² per μm³ by 5 eV. The sphere's plasmon needs ε₁ near −3.5 and a small ε₂.", "From 3.63 eV to 4.98 eV, ε₁ is negative for one polarisation and positive for another, and that is the widest of several such stretches. But to count as hyperbolic it has to be larger in size than ε₂ in both, and no such range is 0.05 eV wide. Within that stretch it comes nearest at 4.26 eV, where ε is −0.81 + 10i along a, 2.5 + 8.5i along b and −4.1 + 14i along c."]}, "run_times": {"this_property": ["r²SCAN+rVV10 single point with independent-particle optics (12 atoms, 200 k-points, 100-point k-mesh for the optics, 168 bands, k·p interpolation between the k-points): 26 s on 16 vCPUs (AMD EPYC)."]}}